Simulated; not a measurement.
{"material": "amorphous SiO₂/largely crystalline HfO₂ with an oxide layer of 75% Ta and 25% Sn", "family": "dipole layers between amorphous silica and largely crystalline hafnia", "design": {"dopant": "Ta", "codopant": "Sn", "share": 25}, "added_cations_1e14_per_cm2": {"Sn": 1.81, "Ta": 5.44}, "method": "Learned potentials made this structure. NEP89 quenched the two films, and PET-MAD relaxed them, and then, with every mass set to 25 u, melted the middle of the stack at 5000 K, held it at 3200 K for 4.5 ps, cooled it to 1400 K in 9 ps and then to 100 K, and relaxed it. r²SCAN at 500 eV (PAW, Γ point, dipole correction) then relaxed it for up to 12 steps, towards 0.12 eV/Å. Atoms tagged 0 stayed where the potentials put them, and those tagged 2 moved as one body. The undoped stacks' and crystalline oxides' values were calculated beforehand in the DFT code, with the same PAW files. A threshold shift is the vacuum step of a blank, which is the same stack with a layer of HfO₂, less this stack's.", "check_against_measurements": "This method missed its check: for six elements, differences between mean shifts were 0.32 V off, where 0.25 was allowed and predicting no change gives 0.44. That supports a large change's direction, and not its size. The other quantities are unchecked. No measured shift was compared for Sn.", "limits": "There is no silicon channel, gate metal or fixed charge, and the layer was put at the interface by hand. The potentials have no explicit long-range electrostatics. PET-MAD's energies favour large dipoles more than r²SCAN's do, so it probably exaggerates differences between layers. The slab's free faces can set its gap. The melt's height is fixed by an assumed volume for each oxide, which the added thickness mostly repeats.", "note": "This is one small glass. Its step scatters from glass to glass by 0.6 to 1.2 V, depending on the layer, so only the mean of many is a prediction. A state's shares are as the DFT code divides it among the atoms, and another division would give other shares.", "zero_of_the_shifts": "The blank only adds HfO₂ to HfO₂, which should shift nothing, yet its vacuum step lies 0.26 ± 0.05 V from that of the stack with no layer, for an unknown cause. So the zero of these shifts is unsure by about that much, and those from the blank were mostly more negative than the measured ones. This layer's mean shift is negative from the blank and positive from the stack with no layer, so the calculation doesn't show which way it moves a threshold.", "threshold_shift_of_all_cells_V": {"mean": -0.155, "standard_error": 0.073, "cells": 118, "mean_from_the_stack_with_no_layer": 0.145}, "r2SCAN": {"vacuum_step_hafnia_less_silica_eV": -1.099, "slab_gap_eV": 3.497, "highest_filled_state_shares": {"Si": 0.0, "O": 0.95, "Hf": 0.04, "Ta": 0.0, "Sn": 0.0}, "lowest_empty_state_shares": {"Si": 0.01, "O": 0.53, "Hf": 0.07, "Ta": 0.08, "Sn": 0.3}, "threshold_shift_V": -0.734, "largest_force_left_eV_per_angstrom": 0.114, "dopants": {"Sn": {"effective_coordination_number": 4.45, "oxygen_bond_angstrom": 1.979, "share_of_its_oxygens_on_Si": 0.38, "share_of_its_oxygens_on_Hf": 0.25}, "Ta": {"effective_coordination_number": 4.71, "oxygen_bond_angstrom": 1.916, "share_of_its_oxygens_on_Si": 0.26, "share_of_its_oxygens_on_Hf": 0.59}}, "Si_O_Si_bridges": 43, "oxygens_on_one_Si": 10, "O_O_bonds": 0}, "structure_from_the_learned_potentials": {"cell_angstrom": [10.5, 10.5, 30.0], "elements": "Si O O O O Si O Si O O O O O O O O Si O O O O Si Si O Si Si Si Si O O O O O O O O O Si O O O Si Si O O O Si O Si Si Si Si O O Si O O O O O O O Si Si O O Si Si O Si O O Hf O O O Hf O O Hf O Hf Hf Hf O O O Hf Hf Hf O O O O O O O O O O O Hf O Hf Hf O O O Hf Hf O Hf O Hf O O O O O Hf Hf O O O O O Hf O O O O Hf Hf O Hf O O O O O O O Hf Hf O Ta Ta O O Ta Sn O O O Ta O O O O O O Ta O O O Ta O O O O Sn", "tags": "111110011001101000000000011101110111111111001001100110110110101100000001212111111121211212121212122122221121111111212222212221112212211122221222111111111111111111111111111", "positions_angstrom": [[1.202, 10.151, 11.791], [5.197, 5.224, 13.123], [8.658, 10.119, 12.893], [2.58, 9.91, 12.57], [4.106, 10.5, 10.557], [8.188, 0.898, 6.954], [1.486, 5.811, 5.306], [4.091, 9.872, 12.042], [10.294, 6.007, 11.948], [5.612, 6.841, 7.302], [10.018, 4.666, 8.565], [8.276, 3.416, 9.928], [6.192, 7.928, 14.188], [2.063, 1.444, 7.926], [8.829, 9.198, 10.392], [3.98, 1.221, 5.977], [5.26, 0.381, 6.548], [0.76, 6.857, 7.621], [5.217, 0.581, 8.148], [10.128, 4.132, 6.058], [8.543, 2.496, 7.281], [6.962, 6.324, 8.101], [1.515, 7.2, 6.215], [6.756, 0.891, 6.142], [4.861, 9.972, 9.256], [0.979, 5.057, 11.395], [9.598, 2.666, 10.564], [9.422, 1.046, 13.064], [9.312, 0.175, 5.98], [6.009, 2.581, 13.815], [7.804, 5.196, 11.816], [0.964, 4.454, 15.006], [3.102, 7.544, 6.428], [0.274, 8.835, 11.987], [5.038, 0.212, 13.003], [9.268, 0.613, 18.913], [6.265, 9.402, 9.86], [8.293, 5.924, 15.679], [1.478, 10.442, 10.213], [10.272, 1.656, 9.451], [6.6, 5.464, 9.456], [5.457, 1.104, 14.298], [1.259, 4.335, 6.019], [4.125, 8.691, 8.563], [1.489, 5.657, 9.952], [7.865, 5.227, 7.235], [2.407, 1.551, 6.295], [8.387, 7.629, 12.479], [8.854, 6.092, 12.621], [0.943, 5.465, 8.442], [9.067, 4.085, 7.314], [7.728, 9.167, 9.234], [8.078, 9.962, 16.973], [0.387, 9.993, 7.845], [9.155, 8.916, 11.931], [9.214, 1.411, 14.635], [1.448, 0.438, 5.599], [8.884, 2.057, 11.92], [5.949, 3.554, 11.251], [7.754, 7.709, 8.534], [0.307, 3.6, 11.108], [8.077, 10.421, 8.3], [7.153, 4.406, 10.571], [5.26, 3.579, 12.722], [0.643, 8.482, 5.662], [5.111, 9.277, 6.223], [0.287, 9.986, 6.222], [4.492, 8.036, 7.106], [2.027, 2.975, 5.562], [0.948, 0.635, 8.846], [1.867, 4.512, 7.522], [8.841, 5.718, 14.18], [8.532, 9.768, 23.156], [4.28, 1.077, 15.421], [4.652, 9.762, 24.642], [3.487, 4.555, 19.086], [10.054, 4.422, 20.546], [3.716, 1.035, 19.166], [0.834, 2.784, 20.722], [3.513, 7.867, 16.809], [2.467, 2.615, 17.257], [4.984, 8.071, 20.545], [0.698, 1.007, 24.253], [2.324, 9.827, 19.368], [7.417, 1.02, 22.873], [8.797, 6.278, 21.069], [3.65, 7.99, 18.928], [5.949, 1.014, 24.266], [7.556, 6.37, 19.443], [3.289, 6.252, 23.162], [0.775, 9.884, 20.87], [1.843, 9.754, 24.68], [6.1, 6.302, 20.862], [4.652, 6.256, 24.644], [3.548, 6.334, 20.996], [1.844, 6.252, 24.681], [1.21, 1.034, 19.142], [7.097, 6.268, 24.694], [1.847, 2.753, 24.68], [1.209, 8.099, 19.21], [4.702, 4.512, 22.678], [0.7, 8.005, 24.257], [4.698, 1.01, 22.681], [0.699, 4.505, 24.256], [2.413, 2.723, 19.351], [2.017, 6.475, 17.244], [4.655, 2.764, 24.635], [6.096, 2.965, 20.529], [7.227, 2.988, 18.751], [10.234, 8.025, 20.596], [0.766, 6.14, 20.722], [5.138, 1.106, 20.554], [5.778, 2.904, 17.356], [2.252, 6.291, 19.381], [9.945, 1.019, 22.669], [6.654, 1.012, 19.091], [9.949, 8.013, 22.673], [4.702, 8.004, 22.684], [9.902, 9.768, 24.627], [5.948, 4.514, 24.268], [8.535, 6.268, 23.162], [3.535, 9.654, 20.997], [7.42, 8.016, 22.876], [7.098, 2.766, 24.688], [7.094, 9.766, 24.686], [8.598, 4.55, 19.196], [4.914, 4.614, 20.536], [6.094, 9.786, 20.806], [2.171, 1.005, 22.865], [9.903, 6.263, 24.635], [8.887, 2.572, 20.935], [8.533, 2.769, 23.158], [3.288, 9.756, 23.163], [6.177, 4.904, 18.717], [7.637, 9.742, 19.34], [6.418, 8.065, 19.023], [9.946, 4.516, 22.672], [2.175, 8.003, 22.872], [7.419, 4.521, 22.878], [2.171, 4.504, 22.867], [3.614, 2.814, 21.034], [9.905, 2.764, 24.629], [5.95, 8.012, 24.271], [3.287, 2.756, 23.158], [7.909, 7.46, 16.029], [9.215, 0.996, 16.514], [6.825, 9.026, 15.746], [4.468, 8.253, 12.046], [3.971, 4.238, 15.394], [2.489, 1.118, 16.196], [2.51, 3.731, 14.018], [2.656, 9.79, 17.111], [9.4, 5.536, 16.777], [0.464, 0.854, 12.576], [10.218, 1.036, 20.5], [1.924, 1.888, 14.619], [3.513, 7.406, 14.739], [3.779, 2.968, 12.703], [8.897, 7.972, 19.121], [8.648, 2.561, 17.242], [0.934, 4.469, 18.761], [4.773, 7.056, 13.465], [8.801, 9.828, 21.03], [0.509, 0.698, 16.552], [5.275, 8.966, 16.615], [5.303, 4.597, 16.658], [2.134, 5.025, 12.505], [4.771, 6.354, 17.048], [6.7, 0.228, 14.888], [6.93, 5.023, 15.809], [0.769, 4.962, 16.828]]}, "structure_after_r2SCAN": {"cell_angstrom": [10.5, 10.5, 30.0], "elements": "Si O O O O Si O Si O O O O O O O O Si O O O O Si Si O Si Si Si Si O O O O O O O O O Si O O O Si Si O O O Si O Si Si Si Si O O Si O O O O O O O Si Si O O Si Si O Si O O Hf O O O Hf O O Hf O Hf Hf Hf O O O Hf Hf Hf O O O O O O O O O O O Hf O Hf Hf O O O Hf Hf O Hf O Hf O O O O O Hf Hf O O O O O Hf O O O O Hf Hf O Hf O O O O O O O Hf Hf O Ta Ta O O Ta Sn O O O Ta O O O O O O Ta O O O Ta O O O O Sn", "tags": "111110011001101000000000011101110111111111001001100110110110101100000001212111111121211212121212122122221121111111212222212221112212211122221222111111111111111111111111111", "positions_angstrom": [[1.228, 10.126, 11.768], [5.232, 5.251, 12.975], [8.716, 10.064, 12.908], [2.607, 9.924, 12.56], [4.087, 10.554, 10.515], [8.188, 0.898, 6.954], [1.486, 5.811, 5.306], [4.104, 9.908, 11.99], [10.323, 6.0, 11.831], [5.612, 6.841, 7.302], [10.018, 4.666, 8.565], [8.304, 3.388, 9.894], [6.225, 7.974, 14.053], [2.063, 1.444, 7.926], [8.842, 9.221, 10.381], [3.98, 1.221, 5.977], [5.26, 0.381, 6.548], [0.76, 6.857, 7.621], [5.217, 0.581, 8.148], [10.128, 4.132, 6.058], [8.543, 2.496, 7.281], [6.962, 6.324, 8.101], [1.515, 7.2, 6.215], [6.756, 0.891, 6.142], [4.861, 9.972, 9.256], [1.015, 5.027, 11.353], [9.612, 2.643, 10.558], [9.451, 1.015, 13.048], [9.312, 0.175, 5.98], [6.084, 2.641, 13.689], [7.836, 5.13, 11.787], [1.054, 4.517, 14.936], [3.102, 7.544, 6.428], [0.313, 8.799, 11.958], [5.082, 0.249, 12.91], [9.496, 0.68, 18.708], [6.265, 9.405, 9.862], [8.402, 5.999, 15.555], [1.49, 10.419, 10.192], [10.278, 1.644, 9.438], [6.62, 5.468, 9.451], [5.541, 1.168, 14.169], [1.259, 4.335, 6.019], [4.125, 8.691, 8.563], [1.541, 5.628, 9.925], [7.865, 5.227, 7.235], [2.407, 1.551, 6.295], [8.414, 7.585, 12.397], [8.901, 6.056, 12.536], [0.943, 5.465, 8.442], [9.067, 4.085, 7.314], [7.729, 9.169, 9.236], [8.17, 10.032, 16.856], [0.387, 9.993, 7.845], [9.194, 8.887, 11.904], [9.297, 1.403, 14.61], [1.448, 0.438, 5.599], [8.891, 2.007, 11.894], [5.953, 3.523, 11.133], [7.754, 7.709, 8.534], [0.326, 3.571, 11.101], [8.077, 10.421, 8.3], [7.18, 4.378, 10.523], [5.292, 3.613, 12.61], [0.643, 8.482, 5.662], [5.111, 9.277, 6.223], [0.287, 9.986, 6.222], [4.492, 8.036, 7.106], [2.027, 2.975, 5.562], [0.948, 0.635, 8.846], [1.867, 4.512, 7.522], [8.973, 5.675, 14.089], [8.804, 9.87, 22.982], [4.398, 1.159, 15.313], [4.923, 9.863, 24.468], [3.725, 4.642, 18.881], [10.296, 4.512, 20.388], [3.939, 1.132, 18.996], [1.08, 2.87, 20.576], [3.654, 7.96, 16.646], [2.618, 2.717, 17.109], [5.223, 8.161, 20.368], [0.969, 1.108, 24.079], [2.553, 9.915, 19.222], [7.689, 1.121, 22.699], [9.056, 6.394, 20.891], [3.853, 8.09, 18.773], [6.221, 1.116, 24.093], [7.792, 6.465, 19.28], [3.561, 6.354, 22.988], [1.033, 9.984, 20.716], [2.114, 9.856, 24.507], [6.353, 6.399, 20.706], [4.923, 6.357, 24.47], [3.798, 6.424, 20.815], [2.116, 6.353, 24.507], [1.431, 1.13, 18.973], [7.368, 6.369, 24.521], [2.118, 2.854, 24.506], [1.426, 8.194, 19.057], [4.973, 4.613, 22.505], [0.971, 8.106, 24.084], [4.969, 1.111, 22.507], [0.97, 4.606, 24.082], [2.641, 2.81, 19.197], [2.151, 6.569, 17.098], [4.926, 2.865, 24.462], [6.334, 3.064, 20.377], [7.434, 3.093, 18.598], [10.461, 8.125, 20.425], [1.017, 6.23, 20.566], [5.372, 1.192, 20.38], [5.932, 2.996, 17.251], [2.478, 6.388, 19.224], [10.216, 1.12, 22.495], [6.889, 1.115, 18.938], [10.221, 8.114, 22.5], [4.974, 8.105, 22.51], [10.174, 9.869, 24.453], [6.22, 4.616, 24.095], [8.806, 6.369, 22.988], [3.803, 9.768, 20.827], [7.691, 8.117, 22.702], [7.369, 2.867, 24.515], [7.366, 9.867, 24.512], [8.803, 4.633, 19.083], [5.155, 4.715, 20.365], [6.345, 9.872, 20.631], [2.442, 1.106, 22.691], [10.175, 6.364, 24.461], [9.136, 2.647, 20.757], [8.804, 2.87, 22.984], [3.559, 9.857, 22.99], [6.386, 5.014, 18.563], [7.847, 9.823, 19.159], [6.632, 8.145, 18.842], [10.218, 4.618, 22.499], [2.447, 8.104, 22.698], [7.691, 4.623, 22.704], [2.443, 4.605, 22.693], [3.861, 2.921, 20.858], [10.177, 2.866, 24.455], [6.222, 8.113, 24.097], [3.559, 2.857, 22.984], [8.076, 7.564, 15.796], [9.386, 1.043, 16.514], [6.951, 9.11, 15.562], [4.482, 8.298, 11.93], [4.086, 4.328, 15.293], [2.615, 1.19, 16.092], [2.604, 3.774, 13.969], [2.821, 9.867, 16.992], [9.492, 5.671, 16.698], [0.483, 0.829, 12.536], [10.456, 1.123, 20.328], [2.006, 1.936, 14.514], [3.573, 7.468, 14.605], [3.821, 2.984, 12.624], [9.121, 8.071, 18.954], [8.868, 2.686, 17.117], [1.125, 4.55, 18.623], [4.818, 7.09, 13.328], [9.059, 9.94, 20.841], [0.676, 0.724, 16.436], [5.414, 9.047, 16.452], [5.409, 4.685, 16.579], [2.169, 5.034, 12.456], [4.898, 6.45, 16.938], [6.801, 0.301, 14.718], [7.028, 5.126, 15.71], [0.859, 5.09, 16.726]]}, "run_times": ["melt and quench of 2 cells with the learned potential PET-MAD, 64 runs (171 atoms): 2,475 to 5,397 s each on 4 vCPUs (AMD EPYC, Intel Xeon).", "r²SCAN relaxation, 128 runs (171 atoms): 139 to 2,448 s each on 16 vCPUs (AMD EPYC, Intel Xeon).", "HSE06 single point, 4 runs (171 atoms): 484 to 1,053 s each on 16 vCPUs (AMD EPYC, Intel Xeon)."]}